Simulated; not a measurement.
{"formula": "NaBS2O8", "space_group": "P2/c", "property": "dielectric response", "method": {"name": "r²SCAN perturbation theory, at 0 K", "program": "dft", "known_error": "In our tests against measurements, in r²SCAN, electronic permittivities of main-group and closed-shell compounds were typically 4% too high (65 crystals), and static ones under 20 were 4% off (85, mostly measured at room temperature)."}, "notes": ["The indices and the reflectance, at normal incidence, hold well below the gap and above the vibrations, and the polarisability is by Clausius and Mossotti's relation. A single permittivity is a mean over directions, and the single index and the reflectance follow from the mean electronic permittivity. The principal indices are listed lowest first, and the birefringence is their spread.", "Tensors have x along a and y in the plane of a and b, and a Born tensor is that of the atom at its site's listed position, with a row for each direction of the field. An element's sites are numbered in the structure's order.", "The listed frequencies are harmonic, at Γ and transverse, with each degenerate set given once. Stability away from Γ wasn't calculated.", "The remaining notes are on the crystal's structure and ground state.", "The gap in r²SCAN is typically 20 to 30% too narrow, by our tests."], "structure": {"cell": {"a": 5.513, "b": 7.535, "c": 7.77, "beta": 108.78}, "sites": [["Na", "2e", 0, 0.066, 0.25], ["B", "2f", 0.5, 0.5457, 0.25], ["S", "4g", 0.3685, 0.2746, 0.0051], ["O", "4g", 0.1628, 0.1535, 0.9927], ["O", "4g", 0.3224, 0.4422, 0.1038], ["O", "4g", 0.3257, 0.3406, 0.8111], ["O", "4g", 0.3747, 0.2121, 0.4131]], "relaxed_in": "r²SCAN", "starting_structure": "a calculated one from the Materials Project"}, "values": {"static_permittivity": 4.68, "electronic_permittivity": 2.21, "ionic_permittivity": 2.47, "refractive_index": 1.49, "principal_refractive_indices": [1.454, 1.487, 1.521], "birefringence": 0.067, "reflectance_below_the_gap": 0.038, "electronic_polarisability_Å3_per_formula_unit": 10.5, "static_permittivity_tensor": [[3.97, 0, -0.99], [0, 4.75, 0], [-0.99, 0, 5.33]], "electronic_permittivity_tensor": [[2.13, 0, -0.06], [0, 2.21, 0], [-0.06, 0, 2.29]], "born_charges_e": [{"site": "Na", "mean": 1.23, "tensor": [[1.27, 0, 0.08], [0, 1.28, 0], [0.08, 0, 1.15]]}, {"site": "B", "mean": 2.56, "tensor": [[2.05, 0, -0.47], [0, 2.54, 0], [-0.67, 0, 3.09]]}, {"site": "S", "mean": 3.41, "tensor": [[2.96, 0.35, -0.27], [0.13, 3.43, -0.24], [-0.14, 0.25, 3.84]]}, {"site": "O1", "mean": -1.18, "tensor": [[-1.34, -0.5, -0.04], [-0.57, -1.28, -0.07], [-0.03, -0.07, -0.93]]}, {"site": "O2", "mean": -1.47, "tensor": [[-0.79, 0.08, 0.11], [0.01, -1.82, -0.76], [0.03, -1.03, -1.79]]}, {"site": "O3", "mean": -1.52, "tensor": [[-1.2, -0.56, 0.62], [-0.52, -1.24, 0.57], [0.74, 0.73, -2.13]]}, {"site": "O4", "mean": -1.13, "tensor": [[-1.29, -0.2, -0.23], [-0.36, -1.01, -0.22], [-0.3, -0.09, -1.1]]}], "infrared_active_frequencies_cm-1": [104, 115, 123, 161, 166, 199, 203, 223, 256, 304, 308, 316, 393, 441, 511, 541, 545, 548, 587, 619, 672, 723, 855, 862, 911, 947, 1056, 1060, 1143, 1200, 1203, 1350, 1355], "permittivity_that_each_adds": [0.02, 0.33, 0.16, 0.52, 0.02, 0.24, 0.0, 0.02, 0.0, 0.01, 0.01, 0.0, 0.0, 0.01, 0.24, 0.01, 0.06, 0.07, 0.0, 0.07, 0.02, 0.01, 0.0, 0.32, 0.05, 0.0, 0.15, 0.02, 0.02, 0.02, 0.01, 0.0, 0.07], "other_optical_frequencies_cm-1": [51, 59, 90, 108, 121, 145, 149, 173, 188, 213, 221, 240, 299, 326, 380, 407, 437, 450, 533, 538, 567, 577, 612, 673, 702, 856, 879, 929, 972, 985, 1054, 1079, 1213, 1253, 1343, 1345], "highest_polar_longitudinal_frequency_cm-1": 1422}, "ground_state": {"method": "r²SCAN", "program": "dft", "energy_above_hull_meV_per_atom": 0, "magnetic_order": "none"}, "notes_on_the_results": {"notes": ["Of the 2.47 that the ions add to the mean permittivity, 0.52 comes from the vibration at 161 cm⁻¹ (kinetic energy 87% Na and 11% O), 0.33 from that at 115 cm⁻¹ (66% Na and 30% O) and 0.32 from that at 862 cm⁻¹ (75% O and 15% B). The polar vibrations' mean frequency, weighted by what each adds and taken over inverse squares, is 193 cm⁻¹.", "The lowest optical vibration's kinetic energy is 89% O, and the highest one's 54% O and 45% S.", "The structure's symmetry forbids piezoelectricity."]}, "run_times": {"this_property": ["r²SCAN DFPT Γ-point phonons, permittivity and Born charges with their ground state (24 atoms, 36 k-points, further k-points of its own for the field's response): 44 s on 16 vCPUs (AMD EPYC)."]}}